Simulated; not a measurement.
{"film": "phosphosilicate glass with one P to eight Si", "gas": "Ar", "method": "Plane-wave PAW DFT in VASP 6.6.1, at Γ, in fixed periodic cells with one neutral molecule or atom of the gas. The learned potential PET-MAD-S 1.6, with D3, proposed the sites and paths, and chose the optimiser's steps. Any structure here was then relaxed on r²SCAN+rVV10's own forces, with a cutoff of 400 eV and VASP's standard PAW datasets for most non-metals. Those settings also gave the vibrations, and leave multiple bonds such as N₂'s about 1% too long. Energies are single points at those structures, with more accurate datasets and a cutoff of 600 eV, in r²SCAN+rVV10, rev-vdW-DF2, PBE0-D3(BJ) and r²SCAN. The last lacks long-range dispersion, and any of them may prefer another site or path than the first's. Spin is assumed to be absent. Energies have no zero-point or thermal term, unless they say so.", "cells": "The film is modelled by 5 periodic cells, with no surface, which were chosen from 12 for a low energy and a wide gap. Each was built from chosen groups, with no dangling bond, by Wooten, Winer and Weaire's bond switching on our own rough springs, at a chosen 2.2 g/cm³, so its chemistry is assumed, and a deposited film has more defects. The learned potential PET-MAD-S 1.6 then relaxed each, with or without a brief anneal, and kept whichever of 50 or more local disturbances lowered it, and r²SCAN+rVV10 relaxed it to zero stress. This case tried 5 of them, with their atoms relaxed again in VASP.", "check_against_measurements": "This case has no verdict of its own. r²SCAN+rVV10's medians, with zero-point energy, were compared with measurements by marks that were set beforehand. For He, Ne, H₂, O₂, Ar and N₂ in plain, melt-quenched amorphous SiO₂ they're 0.07 eV from silica glass's heats of solution on average, and five bind too strongly. That passes the mark of 0.1 eV, but is 64% of their mean size, so it shows little more than that they're small. SiO₂ of ordinary density that was built by bond switching does the same.", "known_errors": "These are in r²SCAN+rVV10, with percentages of the values' mean size. A case's cells scatter by 0.12 eV (33%) on average, as a standard deviation, so a median of five is itself rough. In cells of 22 films, nearly all of light elements, eight k-points, relaxing at the final settings, or single points in a second code (our DFT code) each moved the value by at most 0.006 eV (under 2%) on average, as did eight copies of the cell with one molecule, in the learned potential. A harder search from another seed found a site more than 0.05 eV lower in 1 of 30 cells, by 0.38 eV (57% of that one).", "film_alone": {"atoms_in_a_cell": {"Si": 32, "P": 4, "O": 74}, "density_g_per_cm3": 2.31, "median_gap_at_Γ_eV": {"r²SCAN+rVV10": 5.77, "rev-vdW-DF2": 5.05, "PBE0-D3(BJ)": 7.79, "r²SCAN": 5.9}}, "definitions": "A cell's energy of solution is that of moving one molecule or atom from the vacuum to the lowest site found in that cell, and is negative where it binds. The gas has to stay whole, with no new covalent bond, though it may bind to a metal's ion, and H₂O, NH₃, HF and H₂ to any cation. The potential relaxed it from dozens of starts in each cell, and r²SCAN+rVV10 from the lowest few of those. A real film also has rare sites that cells so small lack, which could hold the first of a gas more tightly. The gas's vibrations are harmonic, with the film held. One whose force constant is negative or under 0.05 eV/Å² is listed as soft, and is raised to that wherever it's used. The film's strain energy is that of its atoms as they stand, with the gas taken away, minus the relaxed film's. Two of the film's atoms count as bonded up to 0.33 Å beyond their covalent radii's sum, but not a metal to a metal, Si or Ge, nor two cations that only share an edge. A bond is listed as broken or made only if their distance also changes by more than 0.5 Å.", "cells_with_a_value": 5, "median_energy_of_solution_eV": {"r²SCAN+rVV10": -0.25, "rev-vdW-DF2": -0.21, "PBE0-D3(BJ)": -0.2, "r²SCAN": -0.04}, "methods_with_dispersion_agree": {"on_the_sign": true, "spread_eV": 0.05, "as_a_percent_of_r²SCAN+rVV10's": 20}, "r²SCAN+rVV10's_median_with_the_gas's_zero-point_energy_eV": -0.24, "by_cell": {"cell 1": {"energy_above_the_free_gas_eV": {"r²SCAN+rVV10": -0.25, "rev-vdW-DF2": -0.21, "PBE0-D3(BJ)": -0.2, "r²SCAN": -0.04}, "r²SCAN+rVV10": {"zero-point_energy_above_the_free_gas's_eV": 0.01, "gas's_wavenumbers_per_cm": [30, 70, 80], "nearest_contacts_Å": "Ar···O 3.17, Ar···O 3.19, Ar···O 3.26, Ar···O 3.31, Ar···O 3.41, Ar···O 3.47", "gas's_Bader_charge": 0.0, "from_its_centre_to_the_untouched_film's_nearest_atom_Å": 3.13, "film's_largest_move_Å": "O 0.08", "film's_strain_energy_eV": 0.0, "film's_bonds_changed": "none", "film's_atoms_within_4_Å_of_that_centre": "O -1.57 -2.03 1.87; O 0.61 2.99 0.90; O 2.34 -1.01 -2.05; O 0.18 -0.34 -3.29; O -1.52 2.98 -0.63; O 0.05 -3.46 0.34; Si -0.29 -3.04 1.87; O -3.36 1.26 0.16; Si -0.08 3.63 -0.42; O 1.00 -2.36 2.62; O 0.78 3.19 -1.68; Si 1.78 -0.09 -3.26; O -2.24 0.61 -3.08; Si -1.37 -0.70 -3.57; O -1.92 -1.98 -2.79; O 2.15 1.46 -3.04"}}, "cell 2": {"energy_above_the_free_gas_eV": {"r²SCAN+rVV10": -0.27, "rev-vdW-DF2": -0.26, "PBE0-D3(BJ)": -0.25, "r²SCAN": -0.09}, "r²SCAN+rVV10": {"zero-point_energy_above_the_free_gas's_eV": 0.01, "gas's_wavenumbers_per_cm": [20, 30, 60], "nearest_contacts_Å": "Ar···O 3.32, Ar···O 3.35, Ar···O 3.43, Ar···O 3.54, Ar···O 3.56, Ar···O 3.59", "gas's_Bader_charge": 0.0, "from_its_centre_to_the_untouched_film's_nearest_atom_Å": 3.31, "film's_largest_move_Å": "O 0.01", "film's_strain_energy_eV": 0.0, "film's_bonds_changed": "none", "film's_atoms_within_4_Å_of_that_centre": "O -3.01 1.40 0.13; O 3.05 0.16 -1.37; O 2.29 1.45 2.11; O 2.88 -2.05 0.20; O -1.66 -2.95 -1.09; O 0.18 -2.19 -2.83; O -1.97 -2.62 1.54; O 0.34 -2.42 2.76; O -1.87 2.60 -1.97; Si 3.40 -1.41 -1.19; Si -3.16 1.80 -1.44; O 0.97 -0.15 3.86"}}, "cell 3": {"energy_above_the_free_gas_eV": {"r²SCAN+rVV10": -0.3, "rev-vdW-DF2": -0.27, "PBE0-D3(BJ)": -0.25, "r²SCAN": -0.08}, "r²SCAN+rVV10": {"zero-point_energy_above_the_free_gas's_eV": 0.01, "gas's_wavenumbers_per_cm": [30, 60, 70], "nearest_contacts_Å": "Ar···O 3.27, Ar···O 3.38, Ar···O 3.42, Ar···O 3.43, Ar···O 3.44, Ar···O 3.45", "gas's_Bader_charge": 0.0, "from_its_centre_to_the_untouched_film's_nearest_atom_Å": 3.26, "film's_largest_move_Å": "O 0.02", "film's_strain_energy_eV": 0.0, "film's_bonds_changed": "none", "film's_atoms_within_4_Å_of_that_centre": "O -1.18 3.03 -0.31; O 0.56 2.12 2.58; O -1.48 -2.96 -0.89; O 0.93 -3.12 -1.05; O -0.12 -3.25 1.13; O 1.03 -0.31 3.28; O 2.59 -1.35 -1.83; O -1.61 1.84 -2.54; O -0.65 -0.50 -3.47; Si 1.75 1.12 3.03; O 2.93 1.14 1.92; O 3.55 0.79 -0.63; P -0.26 -3.78 -0.33; Si 3.72 -0.80 -0.83; Si -1.12 3.27 -1.92; O 3.61 -1.47 0.65"}}, "cell 4": {"energy_above_the_free_gas_eV": {"r²SCAN+rVV10": -0.11, "rev-vdW-DF2": 0.0, "PBE0-D3(BJ)": -0.03, "r²SCAN": 0.12}, "r²SCAN+rVV10": {"zero-point_energy_above_the_free_gas's_eV": 0.02, "gas's_wavenumbers_per_cm": [50, 100, 130], "nearest_contacts_Å": "Ar···O 2.95, Ar···O 3.00, Ar···O 3.13, Ar···O 3.16, Ar···O 3.22, Ar···O 3.23", "gas's_Bader_charge": 0.0, "from_its_centre_to_the_untouched_film's_nearest_atom_Å": 2.88, "film's_largest_move_Å": "O 0.15", "film's_strain_energy_eV": 0.04, "film's_bonds_changed": "none", "film's_atoms_within_4_Å_of_that_centre": "O -2.14 2.01 -0.26; O 0.78 -2.15 -1.95; O 3.09 0.46 0.07; O -3.14 -0.36 -0.02; O 1.91 1.21 2.30; O 0.98 -3.02 0.58; O -0.37 0.74 3.16; O -0.01 2.80 1.72; P 0.56 1.90 2.72; O -1.30 -3.04 -0.72; Si 0.30 -3.25 -0.89; O 0.47 -1.74 2.99; O 2.52 -0.25 -2.42; Si 3.13 1.54 1.25; Si -3.52 1.20 -0.23; Si 0.36 -3.09 2.08; Si 1.87 -1.63 -2.99; Si 3.67 -0.02 -1.33; Si -0.51 -0.75 3.82"}}, "cell 5": {"energy_above_the_free_gas_eV": {"r²SCAN+rVV10": -0.24, "rev-vdW-DF2": -0.21, "PBE0-D3(BJ)": -0.18, "r²SCAN": -0.03}, "r²SCAN+rVV10": {"zero-point_energy_above_the_free_gas's_eV": 0.01, "gas's_wavenumbers_per_cm": [50, 70, 90], "nearest_contacts_Å": "Ar···O 3.16, Ar···O 3.25, Ar···O 3.26, Ar···O 3.26, Ar···O 3.26, Ar···O 3.35", "gas's_Bader_charge": 0.0, "from_its_centre_to_the_untouched_film's_nearest_atom_Å": 3.02, "film's_largest_move_Å": "O 0.32", "film's_strain_energy_eV": 0.01, "film's_bonds_changed": "none", "film's_atoms_within_4_Å_of_that_centre": "O -1.61 -2.14 1.69; O 0.89 -2.50 -1.87; O 0.65 2.40 -2.10; O -1.95 1.91 -1.79; O 2.79 0.94 1.41; O -0.62 -0.56 3.25; O 1.10 2.96 1.32; O -2.42 -2.41 -0.65; O -1.39 -1.70 -2.91; Si 2.56 2.44 0.89; O 2.64 0.81 -2.43; P -0.69 -2.10 2.94; Si -0.78 2.21 -2.86; P 2.21 2.16 -2.12; O 2.67 2.62 -0.70; Si 0.12 -2.12 -3.23; O 0.59 -2.77 2.82"}}}, "run_times": ["r²SCAN+rVV10 relaxation and vibrations of the free gas, in VASP (1 atoms): 98 s on 16 vCPUs (Intel Xeon).", "single points in r²SCAN+rVV10, then rev-vdW-DF2, then r²SCAN, then PBE0-D3(BJ), in VASP, 16 runs (1 to 111 atoms): 177 to 1,755 s each on 16 vCPUs (AMD EPYC, Intel Xeon).", "r²SCAN+rVV10 relaxation of the film alone, in VASP, 10 runs (110 atoms): 235 to 1,165 s each on 16 vCPUs (AMD EPYC, Intel Xeon).", "the search for sites and paths with the learned potential PET-MAD-S 1.6, 5 runs (111 atoms): 981 to 4,515 s each on 16 vCPUs (AMD EPYC, Intel Xeon).", "r²SCAN+rVV10 relaxation of the gas at a site, in VASP, 16 runs (111 atoms): 156 to 609 s each on 16 vCPUs (AMD EPYC, Intel Xeon).", "r²SCAN+rVV10 search for the saddle at a top, in VASP, 14 runs (111 atoms): 382 to 1,297 s each on 16 vCPUs (AMD EPYC, Intel Xeon).", "r²SCAN+rVV10 relaxations from both sides of the highest top, in VASP, 5 runs (111 atoms): 941 to 1,874 s each on 16 vCPUs (AMD EPYC, Intel Xeon).", "single points in r²SCAN+rVV10, in VASP, 10 runs (110 atoms): 276 to 455 s each on 16 vCPUs (AMD EPYC).", "r²SCAN+rVV10 vibrations of the gas in the held film, in VASP, 10 runs (111 atoms): 368 to 774 s each on 16 vCPUs (AMD EPYC)."]}